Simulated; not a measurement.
{"formula": "Ti5VPd4", "space_group": "P4/mmm", "property": "electric field gradients and quadrupole couplings", "method": {"name": "r²SCAN", "program": "our DFT code", "known_error": "In our tests on 74 crystals, none a known magnet or with a U, 83 quadrupole couplings lay typically 10% from the measured ones, but small ones can be far off, and in four salts with nearly degenerate d orbitals Fe's Mössbauer splittings were mostly 1.6 to 3 times too large."}, "notes": ["The gradients are for atoms at rest. Vzz is the tensor's principal value of largest size. A coupling is the size of eQVzz/h, for the isotope's tabulated quadrupole moment Q (Stone, IAEA, INDC(NDS)-0833, 2021). A site's number counts its element's sites in the structure's order.", "The gradients are those of the magnetic state, whose order, uneven filling of the orbitals or slight distortion can give a site a gradient or an asymmetry that the structure's symmetry forbids. Where it makes a site's atoms differ, the largest is given. An NQR line leaves out the hyperfine field of that order, which would split it.", "The remaining notes are on the crystal's structure and ground state.", "r²SCAN can give a metal moments that are too large, or that the real one lacks, and can choose the wrong order."], "caution": "Some of these results are doubtful; see the notes after them.", "structure": {"cell": {"a": 2.903, "c": 18.301}, "sites": [["Ti", "1a", 0, 0, 0], ["Ti", "2g", 0, 0, 0.2048], ["Ti", "2g", 0, 0, 0.4074], ["V", "1d", 0.5, 0.5, 0.5], ["Pd", "2h", 0.5, 0.5, 0.1013], ["Pd", "2h", 0.5, 0.5, 0.3086]], "relaxed_in": "r²SCAN", "starting_structure": "a calculated one from the Alexandria database"}, "values": {"sites": {"Ti1": {"Vzz_1e21_V_per_m2": 1.14, "asymmetry": 0.0, "isotope": "49Ti", "quadrupole_coupling_size_MHz": 6.83, "highest_NQR_line_MHz": 1.46}, "Ti2": {"Vzz_1e21_V_per_m2": 0.29, "asymmetry": 0.0, "isotope": "49Ti", "quadrupole_coupling_size_MHz": 1.74, "highest_NQR_line_MHz": 0.374}, "Ti3": {"Vzz_1e21_V_per_m2": 0.15, "asymmetry": 0.0, "isotope": "49Ti", "quadrupole_coupling_size_MHz": 0.882, "highest_NQR_line_MHz": 0.189}, "V": {"Vzz_1e21_V_per_m2": 5.24, "asymmetry": 0.0, "Vzz_axis": "along c", "isotope": "51V", "quadrupole_coupling_size_MHz": 6.59, "highest_NQR_line_MHz": 1.41}, "Pd1": {"Vzz_1e21_V_per_m2": -0.38, "asymmetry": 0.0, "isotope": "105Pd", "quadrupole_coupling_size_MHz": 6.02, "highest_NQR_line_MHz": 1.8}, "Pd2": {"Vzz_1e21_V_per_m2": -2.03, "asymmetry": 0.0, "isotope": "105Pd", "quadrupole_coupling_size_MHz": 32.4, "highest_NQR_line_MHz": 9.72}}}, "ground_state": {"method": "r²SCAN", "program": "our DFT code", "energy_above_hull_meV_per_atom": 39, "magnetic_order": "ferrimagnetic", "kind_of_order_is_decided_in_this_method": false}, "notes_on_the_results": {"notes": ["By Löwdin's projections, V's d orbitals hold 4.02 electrons, and dxy + dx²−y² − (dxz + dyz)/2 − dz² is −0.10, with z along the axis of Vzz. These counts move charge from anions to cations, so they compare only between sites with like neighbours, and to about 0.03 electron. A positive imbalance makes Vzz more positive, but uneven p orbitals, which aren't counted, often outweigh it.", "The gradient at Pd1 and Pd2 is what is left of large parts that cancel. In our repeats of gradients over 0.3 × 10²¹ V/m² that passed our other checks, our DFT code's and VASP's sizes differed by over a quarter at 3 of 36 sites of Pd and 12 of 55 of Pt.", "At Ti1, Ti2, Ti3, Pd1 and Pd2, a coarser mesh of k-points may change the gradient by up to a quarter, or by 0.04 × 10²¹ V/m² where it is small.", "The remaining notes are on the crystal's structure and ground state.", "The magnetic order is undecided, since the lowest states are too close to rank with confidence."]}, "run_times": {"this_property": ["Our DFT code, r²SCAN single point with electric field gradients, 2 runs (10 atoms, spin-polarised): 65 s (1,296 k-points) and 1.9 min (2,646 k-points) on 16 vCPUs (AMD EPYC).", "Our DFT code, r²SCAN single point (10 atoms, 576 k-points, spin-polarised): 1.7 min on 4 vCPUs (AMD EPYC).", "Together these used 54 vCPU-minutes."]}}